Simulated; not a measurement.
{"formula": "ZrIrAs", "space_group": "Imm2", "property": "electric field gradients and quadrupole couplings", "method": {"name": "r²SCAN", "program": "dft", "known_error": "These runs use's own PAW data, which differ from the ground state's."}, "notes": ["The gradients are for atoms at rest. Vzz is the tensor's principal value of largest size. A coupling is the size of eQVzz/h, for the isotope's tabulated quadrupole moment Q (Stone, IAEA, INDC(NDS)-0833, 2021). A site's number counts its element's sites in the structure's order.", "Spin–orbit coupling is left out, which can move the gradients at and beside Ir. In our tests it moved some heavy elements' by next to nothing, and Bi's in Bi₂Se₃ by over half."], "caution": "Some of these results are doubtful; see the notes after them.", "structure": {"cell": {"a": 4.138, "b": 6.954, "c": 7.245}, "sites": [["Zr", "2a", 0, 0, 0], ["Zr", "2b", 0, 0.5, 0.0736], ["Ir", "4d", 0, 0.2002, 0.3664], ["As", "4d", 0, 0.2577, 0.6969]], "relaxed_in": "r²SCAN", "starting_structure": "a calculated one from the Alexandria database"}, "values": {"sites": {"Zr1": {"Vzz_1e21_V_per_m2": -5.94, "asymmetry": 0.37, "isotope": "91Zr", "quadrupole_coupling_size_MHz": 25.3, "highest_NQR_line_MHz": 7.4}, "Zr2": {"Vzz_1e21_V_per_m2": -2.96, "asymmetry": 0.7, "isotope": "91Zr", "quadrupole_coupling_size_MHz": 12.6, "highest_NQR_line_MHz": 3.5}, "Ir": {"Vzz_1e21_V_per_m2": 10.5, "asymmetry": 0.27, "Vzz_axis": "at 54° to its shortest bond (to As)", "isotope": "191Ir", "quadrupole_coupling_size_MHz": 207, "highest_NQR_line_MHz": 105}, "As": {"Vzz_1e21_V_per_m2": 2.48, "asymmetry": 0.45, "isotope": "75As", "quadrupole_coupling_size_MHz": 18.7, "highest_NQR_line_MHz": 9.65}}}, "ground_state": {"method": "r²SCAN", "program": "dft", "energy_above_hull_meV_per_atom": 68, "magnetic_order": "none"}, "notes_on_the_results": {"notes": ["By Löwdin's projections in the DFT code, Ir's d orbitals hold 8.08 electrons, and dxy + dx²−y² − (dxz + dyz)/2 − dz² is +0.02, with z along the axis of Vzz. These counts move charge from anions to cations, so they compare only between sites with like neighbours, and to about 0.03 electron. A positive imbalance makes Vzz more positive, but uneven p orbitals, which aren't counted, often outweigh it.", "The gradient at Ir is less sure than the known error says.", "At Zr1, Zr2 and As, a coarser mesh of k-points may change the gradient by up to a quarter, or by 0.04 × 10²¹ V/m² where it is small.", "The remaining notes are on the crystal's structure and ground state.", "The crystal lies 68 meV per atom above another structure of this formula, one from the Materials Project in space group F-43m."]}, "run_times": {"this_property": ["r²SCAN single point with electric field gradients (6 atoms, 4,000 k-points): 2.9 min on 4 vCPUs (Intel Xeon).", "r²SCAN single point with electric field gradients on a coarser k-mesh as a check (6 atoms, 2,048 k-points): 84 s on 4 vCPUs (Intel Xeon).", "r²SCAN single point (6 atoms, 864 k-points): 53 s on 4 vCPUs (Intel Xeon).", "Together these used 21 vCPU-minutes."]}}